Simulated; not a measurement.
{"material": "amorphous Dy₀.₆Al₀.₄O₁.₅ on InP", "family": "amorphous insulators on silicon, germanium and other cubic channels", "design": {"channel": "InP", "host": "Dy", "guest": "Al", "share": 0.4, "nitrogen": 0}, "what": "one cell of amorphous Dy₀.₆Al₀.₄O₁.₅", "formula": "Al17Dy25O63", "method": "Quenched from the melt with the learned potential PET-MAD, which also gave the vibrations, and relaxed with its cell in r²SCAN (our DFT code). The gap with vibrations is from one snapshot, so its difference from the gap at rest is noisy. A gap is at Γ. It passes over one filled level for every 20 anions, and up to as many empty ones that are spread over fewer than ten atoms. The optical permittivity is from r²SCAN in VASP.", "check_against_measurements": {"summary": "This method failed its check, against internal photoemission from one group on 12 channels and photoemission from seven groups on silicon. Between channels, a change in the insulator's conduction edge over the channel's valence edge was 0.68 eV off (root mean square), where 0.5 was allowed and predicting no change gives 0.70. A change of insulator was 0.69 eV off for electrons, against 0.64, and 0.87 for holes, against 0.92. Without silica, both were about twice as far off as predicting no change. Against internal photoemission, the conduction edges of insulators other than silica lay 0.5 eV too low on silicon, on average, and 0.5 eV too high on germanium. Barriers for holes were 0.7 eV too high on average, and Al₂O₃'s and HfO₂'s on silicon 0.9 to 2.3 eV too high. Nine of the alloy channels weren't compared, SiGe among them. The channel's gap, which the barrier for electrons subtracts, is unchecked, as are the density, the permittivity and the bonds.", "properties": {}}, "known_limit": "Where our DFT code holds a lanthanide's 4f shell in the core, it uses pslibrary's PAW files with an added f projector. That projector was set by agreement with VASP, so a repeat in VASP isn't wholly independent.", "caveats": ["The learned potential treated Dy as Y. DFT has Dy with its 4f shell in the core, so the edges leave out any 4f levels.", "By our own rule, a cell is partly crystallised if its cations' strongest Bragg peak is over half a perfect crystal's. Glassy ones have 0.15 to 0.4 of it, and some lie between.", "The hybrid's gaps of these glasses can miss those of real films by about 2 eV either way. Silica's is 9.9 eV against a measured 8.9 (Afanas'ev and Stesmans, 2000)."], "quench_ps": 13.8, "partly_crystallised": false, "density_g_cm3": 6.612, "optical_permittivity_zz": 3.439, "gap_ev": {"r2scan": 4.135, "hse06": 5.13, "dielectric_dependent_pbe0": 6.241, "dielectric_dependent_pbe0_with_vibrations": 6.023}, "cations": {"Al": {"anions_around": 4.176, "median_bond_angstrom": 1.775}, "Dy": {"anions_around": 6.84, "median_bond_angstrom": 2.33}}, "largest_force_left_ev_angstrom": 0.027, "structure_from_learned_potential": {"lattice_angstrom": [[11.264, 0.0, 0.0], [0.0, 11.264, 0.0], [0.0, 0.0, 11.264]], "sites_fractional": [["O", 0.1465, 0.1633, 0.5712], ["Al", 0.2957, 0.7216, 0.225], ["Dy", 0.2603, 0.6362, 0.6731], ["Dy", 0.6861, 0.6553, 0.2053], ["Al", 0.9508, 0.6249, 0.7246], ["Al", 0.2016, 0.1038, 0.7109], ["O", 0.2014, 0.183, 0.0437], ["O", 0.7922, 0.3036, 0.0269], ["O", 0.3432, 0.7803, 0.835], ["O", 0.7272, 0.5174, 0.5349], ["O", 0.1426, 0.217, 0.8073], ["O", 0.9759, 0.0681, 0.9725], ["Dy", 0.5698, 0.1776, 0.2341], ["Dy", 0.6299, 0.5876, 0.7047], ["O", 0.1018, 0.9764, 0.7175], ["Dy", 0.9795, 0.0345, 0.5683], ["Al", 0.4816, 0.0581, 0.4549], ["Dy", 0.1228, 0.3616, 0.6307], ["Al", 0.9277, 0.905, 0.0187], ["Al", 0.275, 0.0762, 0.1332], ["O", 0.2989, 0.7185, 0.0673], ["O", 0.1772, 0.5281, 0.5442], ["O", 0.4646, 0.5659, 0.5631], ["O", 0.3075, 0.793, 0.5687], ["O", 0.6914, 0.692, 0.8995], ["Al", 0.0781, 0.1809, 0.9452], ["Dy", 0.3442, 0.392, 0.8567], ["O", 0.5608, 0.9994, 0.3329], ["O", 0.555, 0.0017, 0.576], ["Dy", 0.427, 0.4443, 0.2047], ["O", 0.3762, 0.1707, 0.2062], ["O", 0.1235, 0.8157, 0.9405], ["Dy", 0.2624, 0.1992, 0.3725], ["O", 0.9164, 0.8586, 0.8601], ["O", 0.0349, 0.9336, 0.4131], ["Dy", 0.1362, 0.6017, 0.9915], ["O", 0.8601, 0.1902, 0.5395], ["Dy", 0.8045, 0.3667, 0.6309], ["Dy", 0.6936, 0.1174, 0.6375], ["O", 0.8187, 0.6936, 0.6745], ["O", 0.2011, 0.5248, 0.8289], ["O", 0.5858, 0.8226, 0.1536], ["O", 0.4845, 0.5345, 0.8407], ["Dy", 0.4727, 0.0904, 0.9054], ["Dy", 0.7286, 0.8636, 0.802], ["O", 0.0741, 0.7213, 0.7068], ["O", 0.8086, 0.9484, 0.6178], ["O", 0.7325, 0.4539, 0.8041], ["O", 0.9889, 0.917, 0.1661], ["Dy", 0.4269, 0.8891, 0.6795], ["Dy", 0.9005, 0.3994, 0.8828], ["O", 0.3204, 0.347, 0.6705], ["O", 0.3278, 0.3855, 0.3829], ["O", 0.016, 0.3649, 0.4552], ["Dy", 0.9641, 0.7353, 0.2506], ["Al", 0.0586, 0.848, 0.7988], ["O", 0.3629, 0.8513, 0.2753], ["Al", 0.6271, 0.9302, 0.0494], ["Dy", 0.7888, 0.1346, 0.9414], ["O", 0.5836, 0.514, 0.3415], ["O", 0.8012, 0.7761, 0.3422], ["O", 0.9528, 0.1459, 0.3093], ["Dy", 0.7325, 0.7956, 0.5169], ["O", 0.6235, 0.2961, 0.6214], ["O", 0.7864, 0.5285, 0.055], ["O", 0.7738, 0.9456, 0.0084], ["O", 0.787, 0.3308, 0.3458], ["O", 0.576, 0.3451, 0.1564], ["O", 0.0388, 0.3309, 0.0108], ["O", 0.9512, 0.6013, 0.8873], ["Al", 0.1703, 0.3282, 0.1028], ["Dy", 0.8951, 0.409, 0.1717], ["Al", 0.5168, 0.8599, 0.2897], ["Dy", 0.4928, 0.6968, 0.9517], ["O", 0.5471, 0.8883, 0.9206], ["O", 0.5946, 0.0803, 0.0688], ["O", 0.0448, 0.5476, 0.1633], ["O", 0.8271, 0.5507, 0.2911], ["O", 0.6547, 0.0638, 0.8141], ["O", 0.1593, 0.7193, 0.3027], ["O", 0.1834, 0.0427, 0.2568], ["O", 0.856, 0.236, 0.7848], ["O", 0.3674, 0.6084, 0.3056], ["Al", 0.8265, 0.6523, 0.9676], ["Al", 0.4836, 0.6159, 0.4169], ["Al", 0.9133, 0.2563, 0.4064], ["Dy", 0.1583, 0.4934, 0.3578], ["O", 0.8747, 0.7488, 0.0774], ["O", 0.3438, 0.0552, 0.7557], ["O", 0.4855, 0.2089, 0.421], ["O", 0.3242, 0.9774, 0.0231], ["O", 0.2753, 0.4359, 0.0594], ["O", 0.5932, 0.779, 0.6764], ["Al", 0.2738, 0.8432, 0.9632], ["Al", 0.0285, 0.0179, 0.2753], ["O", 0.3316, 0.0308, 0.4681], ["O", 0.5365, 0.5729, 0.0933], ["Al", 0.7306, 0.4728, 0.3871], ["Dy", 0.4593, 0.3648, 0.5427], ["Dy", 0.2255, 0.8803, 0.4195], ["Dy", 0.6232, 0.4176, 0.9796], ["O", 0.562, 0.749, 0.3917], ["O", 0.4894, 0.2799, 0.9163], ["O", 0.9654, 0.4672, 0.6996], ["O", 0.1406, 0.3238, 0.2515]]}, "structure_after_r2scan": {"lattice_angstrom": [[11.01, -0.404, 0.339], [-0.404, 11.388, 0.11], [0.339, 0.11, 11.101]], "sites_fractional": [["O", 0.1673, 0.1796, 0.5819], ["Al", 0.2798, 0.7035, 0.244], ["Dy", 0.3194, 0.5941, 0.6902], ["Dy", 0.6861, 0.6699, 0.194], ["Al", 0.9565, 0.6484, 0.6988], ["Al", 0.218, 0.1069, 0.7124], ["O", 0.1842, 0.1986, 0.07], ["O", 0.7865, 0.3087, 0.0068], ["O", 0.3366, 0.7622, 0.8551], ["O", 0.7363, 0.509, 0.5297], ["O", 0.1839, 0.2155, 0.8242], ["O", 0.9752, 0.0729, 0.9682], ["Dy", 0.5687, 0.1758, 0.2273], ["Dy", 0.6432, 0.5822, 0.6992], ["O", 0.1015, 0.9911, 0.7168], ["Dy", 0.9852, 0.0493, 0.5582], ["Al", 0.4622, 0.0251, 0.4509], ["Dy", 0.124, 0.3644, 0.6615], ["Al", 0.9164, 0.9193, 0.0245], ["Al", 0.2817, 0.098, 0.1277], ["O", 0.2863, 0.7331, 0.0864], ["O", 0.1982, 0.5276, 0.5603], ["O", 0.4797, 0.5561, 0.5671], ["O", 0.338, 0.7599, 0.5888], ["O", 0.6909, 0.6976, 0.8944], ["Al", 0.0816, 0.1911, 0.9507], ["Dy", 0.3264, 0.3766, 0.8806], ["O", 0.5401, 0.9894, 0.3142], ["O", 0.559, 0.965, 0.5494], ["Dy", 0.4239, 0.4205, 0.2106], ["O", 0.3802, 0.1987, 0.202], ["O", 0.1273, 0.831, 0.935], ["Dy", 0.2576, 0.1657, 0.3944], ["O", 0.9123, 0.8554, 0.8668], ["O", 0.0365, 0.9135, 0.4241], ["Dy", 0.1406, 0.6252, 0.9708], ["O", 0.8557, 0.1887, 0.5225], ["Dy", 0.8245, 0.3663, 0.6188], ["Dy", 0.6798, 0.1136, 0.5984], ["O", 0.8194, 0.7062, 0.6569], ["O", 0.1783, 0.4984, 0.8313], ["O", 0.5639, 0.8198, 0.1378], ["O", 0.468, 0.5384, 0.8393], ["Dy", 0.4839, 0.1044, 0.8885], ["Dy", 0.7302, 0.8733, 0.7937], ["O", 0.0776, 0.7578, 0.6734], ["O", 0.8063, 0.9569, 0.6112], ["O", 0.7359, 0.446, 0.7954], ["O", 0.9882, 0.9241, 0.1691], ["Dy", 0.4333, 0.8762, 0.698], ["Dy", 0.9144, 0.4333, 0.8758], ["O", 0.3326, 0.3728, 0.6836], ["O", 0.3079, 0.3577, 0.3858], ["O", 0.0175, 0.3654, 0.4905], ["Dy", 0.9618, 0.7296, 0.2454], ["Al", 0.0604, 0.8576, 0.7951], ["O", 0.3446, 0.8238, 0.3135], ["Al", 0.6117, 0.9392, 0.0396], ["Dy", 0.806, 0.151, 0.9138], ["O", 0.5642, 0.4809, 0.3611], ["O", 0.7989, 0.7809, 0.3345], ["O", 0.0196, 0.1346, 0.3611], ["Dy", 0.7232, 0.8088, 0.5103], ["O", 0.6248, 0.2898, 0.6141], ["O", 0.793, 0.539, 0.0287], ["O", 0.7653, 0.9612, 0.9996], ["O", 0.8047, 0.3338, 0.3426], ["O", 0.6005, 0.3514, 0.1671], ["O", 0.0318, 0.3319, 0.0048], ["O", 0.9619, 0.6336, 0.8653], ["Al", 0.1377, 0.3402, 0.1196], ["Dy", 0.8782, 0.4198, 0.1574], ["Al", 0.5003, 0.8443, 0.2851], ["Dy", 0.4929, 0.6932, 0.9569], ["O", 0.541, 0.8958, 0.9055], ["O", 0.5836, 0.0856, 0.059], ["O", 0.0256, 0.5719, 0.1225], ["O", 0.8116, 0.5577, 0.2775], ["O", 0.6682, 0.0813, 0.791], ["O", 0.1382, 0.6831, 0.3304], ["O", 0.2049, 0.032, 0.2538], ["O", 0.9243, 0.2659, 0.7737], ["O", 0.3559, 0.5864, 0.3112], ["Al", 0.8346, 0.6779, 0.9531], ["Al", 0.4775, 0.6005, 0.4155], ["Al", 0.9449, 0.2685, 0.3894], ["Dy", 0.1595, 0.4833, 0.3854], ["O", 0.8518, 0.7625, 0.0823], ["O", 0.3616, 0.0566, 0.7423], ["O", 0.4743, 0.1797, 0.4327], ["O", 0.3265, 0.9989, 0.015], ["O", 0.2658, 0.4369, 0.0854], ["O", 0.5921, 0.7702, 0.6838], ["Al", 0.2777, 0.8539, 0.9758], ["Al", 0.0498, 0.0007, 0.288], ["O", 0.3077, 0.9951, 0.4879], ["O", 0.5334, 0.5663, 0.0965], ["Al", 0.7245, 0.4643, 0.3828], ["Dy", 0.4661, 0.3538, 0.5378], ["Dy", 0.2003, 0.8215, 0.4803], ["Dy", 0.6267, 0.4226, 0.9775], ["O", 0.5624, 0.7315, 0.3701], ["O", 0.4795, 0.2852, 0.9308], ["O", 0.9665, 0.4966, 0.6834], ["O", 0.0469, 0.3494, 0.2541]]}, "run_times": ["r²SCAN and HSE06 on the channel's crystal in our DFT code (8 atoms): 28 s on 16 vCPUs (AMD EPYC).", "melt, quench and vibrations of the glass with PET-MAD, 6 runs (105 atoms): 849 to 992 s each on 4 vCPUs (Intel Xeon).", "r²SCAN relaxation of the glass in our DFT code, 6 runs (105 atoms): 105 to 225 s each on 16 vCPUs (AMD EPYC).", "levels of the glass in our DFT code, once with HSE06 and twice with dielectric-dependent PBE0, 6 runs (105 atoms): 198 to 584 s each on 16 vCPUs (AMD EPYC, Intel Xeon).", "melt and quench of the insulator on the channel with PET-MAD, 10 runs (250 atoms): 512 to 3,224 s each on 16 vCPUs (AMD EPYC, Intel Xeon).", "r²SCAN relaxation of the stack in our DFT code, 10 runs (250 atoms): 255 to 796 s each on 16 vCPUs (AMD EPYC, Intel Xeon)."]}